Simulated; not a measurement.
{"formula": "RbScGeS3", "space_group": "P2_1/m", "property": "spin–orbit splittings at the band edges", "method": {"name": "r²SCAN with spin–orbit coupling", "program": "dft", "known_error": "In our tests on 11 semiconductors with no atom heavier than tellurium, r²SCAN's split-off energies were typically 5% under the measured ones (in Carrier and Wei, arXiv:cond-mat/0403409), while its gaps are usually too narrow, and its spin splittings have had only one test against measurement (Sakano et al., arXiv:1205.3005)."}, "notes": ["The bands, and so the gap, were made self-consistent with spin–orbit coupling, with no atom moved.", "The crystal has an inversion, which with time reversal keeps every level twofold, so no band's spins are split.", "Coordinates of k are in the reciprocal axes of the conventional cell.", "The remaining notes are on the crystal's structure and ground state.", "The gap in r²SCAN+rVV10 is typically 20 to 30% too narrow, by our tests."], "structure": {"cell": {"a": 8.331, "b": 3.746, "c": 10.473, "beta": 111.63}, "sites": [["Rb", "2e", 0.2255, 0.25, 0.269], ["Sc", "2e", 0.6281, 0.25, 0.1514], ["Ge", "2e", 0.135, 0.25, 0.5617], ["S", "2e", 0.1336, 0.25, 0.7807], ["S", "2e", 0.5972, 0.25, 0.9018], ["S", "2e", 0.6626, 0.25, 0.4114]], "relaxed_in": "r²SCAN+rVV10", "starting_structure": "a calculated one from the Open Quantum Materials Database"}, "values": {"r²SCAN_gap_without_the_coupling_eV": 1.43, "r²SCAN_gap_with_the_coupling_eV": 1.43, "valence_top_at": "near k = (0.5, 0.08, −0.5)", "conduction_bottom_at": "Γ", "valence_spin_splitting_meV": 0, "valence_spin_splitting_coefficient_α_eV_Å": 0, "conduction_spin_splitting_meV": 0, "conduction_spin_splitting_coefficient_α_eV_Å": 0}, "ground_state": {"method": "r²SCAN+rVV10", "program": "dft", "energy_above_hull_meV_per_atom": 27, "magnetic_order": "none"}, "notes_on_the_results": {"notes": ["Without the coupling, neither edge is a threefold level that lies clear of the other bands, so no split-off energy is given."]}, "run_times": {"this_property": ["r²SCAN single point, 2 runs (12 atoms): 13 s (36 k-points) and 26 s (120 k-points) on 4 vCPUs (Intel Xeon).", "r²SCAN single point with band energies (12 atoms, 36 k-points, bands at 79 k-points): 4 s on 16 vCPUs (AMD EPYC).", "r²SCAN single point with band energies, 4 runs (12 atoms, 36 k-points): from 13 s (bands at 15 k-points) to 20 s (bands at 34 k-points) on 4 vCPUs (Intel Xeon), summing to 66 s.", "r²SCAN+SOC single point with band energies (12 atoms, 36 k-points, with a search for the band edges over many further k-points): 7 s on 16 vCPUs (AMD EPYC).", "Together these used 9.9 vCPU-minutes."]}}